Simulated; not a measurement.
{"formula": "LaPd5P", "space_group": "P4/mmm", "property": "Bader charges", "method": {"name": "r²SCAN, with Bader's analysis of the density", "program": "our DFT code", "known_error": "In our tests on over 100 crystals, our DFT code's and VASP's mean charges of an element differed by 0.01 e in the median, and by about 0.3 e at most, in perchlorates, where our DFT code's match a calculation with all the electrons."}, "notes": ["Sites are numbered by element in the order of the structure's list, and are given only where an element's atoms differ by 0.05 e or more.", "A Bader charge is not an oxidation state: in a salt it's usually smaller, and in an alloy it also counts how the atoms share the space.", "Our own script averages the atoms' charges, and gives any maximum of the density on a bond between two like atoms of a non-metal or metalloid to those atoms.", "Electrons between the atoms, as in an electride, count as an atom's unless the density has a maximum there."], "structure": {"cell": {"a": 4.09, "c": 7.176}, "sites": [["La", "1a", 0, 0, 0], ["Pd", "1c", 0.5, 0.5, 0], ["Pd", "4i", 0, 0.5, 0.3069], ["P", "1d", 0.5, 0.5, 0.5]], "relaxed_in": "r²SCAN", "starting_structure": "a calculated one from the Alexandria database"}, "values": {"mean_charges_e": {"La": 1.48, "Pd": -0.29, "P": -0.05}, "charges_of_unlike_sites_e": {"Pd1": -0.52, "Pd2": -0.23}, "mean_basin_volumes_Å3": {"La": 17.9, "Pd": 17.7, "P": 13.5}}, "ground_state": {"method": "r²SCAN", "program": "our DFT code", "energy_above_hull_meV_per_atom": 97, "magnetic_order": "none"}, "run_times": {"this_property": ["Our DFT code, r²SCAN single point with Bader charges (7 atoms, 720 k-points): 36 s on 4 vCPUs (Intel Xeon)."]}}